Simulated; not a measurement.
{"formula": "Fe3O4", "space_group": "Imma", "property": "quasiparticle band gap", "method": {"name": "G₀W₀ from r²SCAN, without phonons or spin–orbit coupling", "program": "VASP 6.6.1", "known_error": "In our tests on 16 magnetic insulators of 3d metals, G₀W₀ from r²SCAN missed the measured gap, mostly an optical one, by 0.35 eV on average and by 1.1 at worst, and was usually too narrow, but in one more, which r²SCAN leaves nearly without a gap, it was 2.3 eV too narrow."}, "notes": ["The remaining notes are on the crystal's structure and ground state.", "In our tests on oxides, the gap in r²SCAN with a U missed measured ones by 0.5 eV on average, and was about as often too wide as too narrow.", "r²SCAN+U can choose the wrong magnetic order, or give one to a crystal that really has none."], "structure": {"cell": {"a": 5.914, "b": 5.979, "c": 8.506}, "sites": [["Fe", "4a", 0, 0, 0], ["Fe", "4c", 0.25, 0.25, 0.25], ["Fe", "4e", 0, 0.25, 0.6309], ["O", "8h", 0, 0.0041, 0.2382], ["O", "8i", 0.2358, 0.25, 0.9982]], "relaxed_in": "r²SCAN+U (U = 2.5 eV on Fe)", "starting_structure": "a calculated one from the Materials Project"}, "values": {"band_gap_eV": null}, "ground_state": {"method": "r²SCAN+U", "program": "our DFT code", "energy_above_hull_meV_per_atom": 0, "band_gap_eV": 0.46, "magnetic_order": "ferrimagnetic"}, "notes_on_the_results": {"notes": ["G₀W₀ gives no result, since VASP's run in r²SCAN ended with no gap, and so would screen the crystal as a metal."]}, "run_times": {"this_property": ["VASP, ground state for G₀W₀, unfinished (14 atoms, 2×2×2 k-mesh): 3.0 min on 16 vCPUs (AMD EPYC)."]}}